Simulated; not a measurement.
{"formula": "K3CaNp2O9", "space_group": "P-3m1", "property": "relaxed structure and formation energy", "method": {"name": "r²SCAN", "program": "dft", "known_error": "On compounds of Pa to Cm in our tests, with or without rVV10, it missed over 50 measured formation enthalpies by 0.07 to 0.08 eV per atom and 147 volumes by 2.2% on average."}, "notes": ["A learned potential took the relaxation's first steps, and DFT finished it. No distortion of lower symmetry was looked for, except any that an order of spins or orbitals brings, so the crystal may be unstable against one.", "The values with spin–orbit coupling rest on a further run, with no atom moved and the spins started along c. All the others leave it out. With Pa to Cm we haven't tested the coupling's effect on the formation energy against measurement, and it can differ much between functionals and between programs.", "The hull is built from a list of measured and predicted phases of these elements, in the same method. Most of those were relaxed by a learned potential and then loosely by DFT, which in a few left the potential's cell as it was.", "In our tests the cohesive energies of Th to Cm missed by up to 1 eV per atom.", "The states at the Fermi level are averaged over about 0.1 eV.", "A label such as K1 counts that element's sites, in the structure's order.", "The formation energy is relative to bcc K, fcc Ca, α-Np and O₂ molecules.", "Our list of phases has no other structure of this formula, so none was compared.", "A partly filled 5f shell has several states in r²SCAN, and a calculation can end in one that is up to 0.1 eV per atom above the lowest, with another gap and another ranking of the magnetic orders.", "The moments on neptunium are the spins alone, without the orbital moment, which opposes the spin and is usually as large or larger. The real moments on neptunium, and their order, may be quite different, or they may vanish.", "Neptunium has no stable isotope, so this crystal is radioactive.", "r²SCAN can give a metal moments that are too large, or that the real one lacks, and can choose the wrong order."], "structure": {"cell": {"a": 6.03, "c": 7.404}, "sites": [["K", "1a", 0, 0, 0], ["K", "2d", "1/3", "2/3", 0.343], ["Ca", "1b", 0, 0, 0.5], ["Np", "2d", "1/3", "2/3", 0.8349], ["O", "3e", 0.5, 0, 0], ["O", "6i", 0.179, 0.821, 0.6843]], "relaxed_in": "r²SCAN", "before_relaxation": {"source": "a calculated one from the Alexandria database", "space_group": "P-3m1", "cell": {"a": 6.097, "c": 7.484}, "sites": [["K", "1a", 0, 0, 0], ["K", "2d", "1/3", "2/3", 0.3435], ["Ca", "1b", 0, 0, 0.5], ["Np", "2d", "1/3", "2/3", 0.8358], ["O", "3e", 0.5, 0, 0], ["O", "6i", 0.1793, 0.8207, 0.685]]}}, "values": {"formation_energy_eV_per_atom": -2.751, "energy_above_hull_meV_per_atom": 49, "cohesive_energy_eV_per_atom": 5.35, "band_gap_eV": 0.0, "states_at_fermi_level_per_eV_per_atom": 0.74, "unenhanced_sommerfeld_coefficient_mJ_per_K2_per_mol_of_atoms": 1.76, "density_g_per_cm3": 5.52, "volume_Å3_per_atom": 15.55, "magnetic_order": "antiferromagnetic", "kind_of_order_is_decided_in_this_method": true, "net_moment_μB_per_formula_unit": 0.0, "formation_energy_with_spin_orbit_eV_per_atom": -2.797, "band_gap_with_spin_orbit_eV": 0.0, "states_at_fermi_level_with_spin_orbit_per_eV_per_atom": 0.74, "dimensions_of_bonding": 3, "is_polar": false, "nearest_neighbours_Å": {"Np–O": 1.96, "Ca–O": 2.31, "K–O": 2.99}, "neighbours": {"K1": "12 O (6 at 2.99 and 6 at 3.02 Å) [KO₁₂ cuboctahedron]", "K2": "12 O (3 at 3.00, 6 at 3.02 and 3 at 3.08 Å) [KO₁₂ cuboctahedron]", "Ca": "6 O at 2.31 Å [CaO₆ octahedron]", "Np": "6 O (3 at 1.96 and 3 at 2.13 Å) [NpO₆ octahedron]", "O1": "2 Np at 2.13 Å (180° apart) and 4 K (2 at 3.02 and 2 at 3.08 Å)", "O2": "1 Np at 1.96 Å, 1 Ca at 2.31 Å and 4 K (1 at 2.99, 1 at 3.00 and 2 at 3.02 Å)"}, "shortest_distances_of_other_pairs_Å": {"K–Np": 3.64, "K–Ca": 3.67}, "lowest_mixture_of_other_formulas": [{"formula": "K4CaNp3O12", "space_group": "Im-3m", "share_of_atoms": 0.667, "formation_energy_eV_per_atom": -2.916, "structure_is_by_analogy": true}, {"formula": "K2NpO4", "space_group": "I4/mmm", "share_of_atoms": 0.156, "formation_energy_eV_per_atom": -2.722, "structure_is_from": "the Materials Project"}, {"formula": "Ca3NpO6", "space_group": "R-3", "share_of_atoms": 0.111, "formation_energy_eV_per_atom": -3.33, "structure_is_by_analogy": true}, {"formula": "KO2", "space_group": "P2_1/c", "share_of_atoms": 0.067, "formation_energy_eV_per_atom": -0.941, "structure_is_from": "the Materials Project"}], "energy_above_that_mixture_meV_per_atom": 49}, "notes_on_the_results": {"notes": ["Through its 6 O, Ca shares corners with 6 Np. Through its 6 O, Np shares corners with 3 Ca and 3 Np (Np–O–Np 180°). That count leaves out K.", "Any gap is under 0.05 eV. Its Fermi level lies less than 0.1 eV above a gap of about 0.7 eV, with 1 electron between them for every 15 atoms, and less than 0.1 eV below a gap of about 1.4 eV, with 1 hole between them for every 15 atoms. r²SCAN puts the filled 5f levels of neptunium too high and the empty ones too low, which can close a gap. Such salts are usually insulators, so the real crystal may well have a gap."]}, "run_times": {"relaxation_and_ground_state": ["The learned potential PET-OMat, first guess at the structure, which DFT may not use (15 atoms): 9 s on 4 vCPUs (Intel Xeon).", "r²SCAN single point, 13 runs (15 atoms): from 11 s (100 k-points, light settings) to 2.2 min (100 k-points, spin-polarised, light settings) on 4 vCPUs (Intel Xeon), summing to 14 min.", "r²SCAN single point, 18 runs (spin-polarised): from 10 s (30 atoms, 50 k-points, light settings) to 5.5 min (30 atoms, 72 k-points, light settings) on 16 vCPUs, summing to 19 min.", "r²SCAN relaxation (15 atoms, 144 k-points, spin-polarised, 4 steps): 32 s on 16 vCPUs (AMD EPYC).", "r²SCAN single point with band energies (15 atoms, 448 k-points, bands at 117 k-points, spin-polarised): 77 s on 16 vCPUs (AMD EPYC).", "r²SCAN single point with density of states (15 atoms, 100 k-points, 800-point k-mesh for the density of states, spin-polarised): 90 s on 16 vCPUs (Intel Xeon).", "r²SCAN+SOC single point with density of states (15 atoms, 100 k-points, 800-point k-mesh for the density of states): 2.4 min on 16 vCPUs (AMD EPYC).", "Together these used 7.6 vCPU-hours."]}}